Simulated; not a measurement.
{"defect": "a dangling bond on Si, backed by three Si", "passivant": "F", "place": "1.4 Å into the Si from interface 1, Si(001) under nitrided SiO₂", "stack": "nitrided SiO₂ on Si(001)", "series": ["one dangling bond's passivants (at H133, a dangling bond on Si, backed by three Si) in a stack of nitrided SiO₂ on Si(001), by the passivant", "F on the dangling bonds in a stack of nitrided SiO₂ on Si(001)"], "model": "The clean cell has 262 atoms and is 12.2 × 12.2 Å in the plane. It repeats 18 Å of Si and 12 Å of amorphous SiO₂, with no vacuum. In the plane the Si has r²SCAN's lattice constant (a = 5.444 Å). The film is one small, fully bonded network of about 2.3 g/cm³, which stands in for the glass. It has six N atoms near interface 1 and three near interface 2, but its band edges and permittivity are taken as the pure oxide's. The channel's atoms with one, two and three bonds to O or N number 4, 4 and 2 at interface 1, and 4, 6 and 1 at interface 2. The cell is one of 48 networks that were annealed by switching bonds under a model of springs, with five H atoms on chosen sorts of site. The learned potential PET-MAD relaxed the lowest, and r²SCAN chose among eight for a low energy, a clean gap, a small field in the channel and a usual density. The cell was aged until 47 anneals and pushes with PET-MAD proposed nothing that r²SCAN put 0.01 eV lower. r²SCAN then relaxed its atoms and its period. A real interface has many local structures, and this is only one.", "method": "Plane-wave PAW DFT in our DFT code, with waves that fade out about a cutoff of 510 eV and end at 561, the one k-point (¼, ¼, ¼) and 0.01 eV of Gaussian smearing. The meta-GGA r²SCAN and the screened hybrid HSE06 each relaxed all the atoms, at a fixed lattice. The learned potential PET-MAD, which knows no charge, relaxed 11 starts of the bare defect and 40 with the passivant, and proposed their forms. Rough neutral single points, and then the relaxed states' orbitals, suggested which charges could be stable with the Fermi level between about -1.6 and 2.7 eV on HSE06's scale below. No charge past ±4 was tried, nor past ±2 in a cell that differs from the clean one only by an O atom or an added H. r²SCAN relaxed the likeliest forms, and any that were built by rule, with the charge +1, 0 or −1 when bare and 0 with the passivant. In each charge that the passivated one held, it also relaxed any new form among the lowest two that another learned potential found from those forms and 32 or more distortions. For the passivated defect that search had two rounds, whose starts and forms are counted together, repeats included. The second had more and other distortions, and handed up to twice as many forms to r²SCAN. HSE06 relaxed the lowest of them, and further starts. Each charge's lowest state was then solved again with a free spin and a search for lower electronic states. A charge counts only if it stays at the defect, and its periodic images are removed by this study's own solution of Komsa and Pasquarello's model for layered dielectrics. The single points are only of the charges that HSE06 holds. So small a cell can't show a shallow level. A layer's band edges are calculated apart, in the same functional on a k-mesh, and lined up by the potential at its inner atoms. They are the bulk material's, and lack a thin layer's confinement, though a monolayer's are those of the lone sheet. A crystal's have r²SCAN's shift from spin–orbit coupling, which nothing else has, and a glass's lie in the tails of its bands. No energy has vibrations or temperature.", "known_errors": "Against 10 measured activation energies of H₂'s reaction with dangling bonds and of the H's loss, with zero-point terms, HSE06 was 0.35 eV off on average (16% of their size). That missed our marks, but beat predicting no change between like cases. The others' mean misses were: HISS 0.36 eV (17%), r²SCAN 0.39 eV (18%). At the Si and Ge of a channel, its barriers counted from H₂ in the gas were on average 0.33 eV too low (21%), and its energies to free an H atom 0.48 eV too high (18%). Some of the measured barriers count from H₂ dissolved in the oxide, which could move that first error by 0.1 eV (6%) either way. Those are all in Si, SiGe, SiC or SiO₂, and no other material's, passivant's or step's energy was checked. r²SCAN's anharmonic X–H stretches were on average 2.6% from 12 measured ones, some of them on free surfaces. That failed our check, as it did no better between like cases than predicting no change. Against 10 measured levels of dangling bonds at Si and SiC under SiO₂, HSE06 was 0.58 eV off on average (28% of the gap). That failed our check, as it did no better between like cases than predicting no change. On Si its +1/0 levels were on average 0.31 eV too low (28%), and its 0/−1 levels 0.13 eV too high (12%). On SiC those of a C adatom over a second-layer C, which may not be the measured centre, were 2.01 eV too high (62%). Against 46 measured levels of main-group defects in bulk crystals, placed in the middle of such stacks' channels, HSE06 gave a value for 43, and was 0.13 eV off on average (7% of the gap). That missed our marks, but beat predicting no change between like cases. Against 24 measured levels of transition metals placed likewise, HSE06 was 0.18 eV off on average (13% of the gap). That passed our check. Against 9 measured levels in insulators, which are less surely assigned, HSE06 gave a value for 7, and was 0.54 eV off on average (8% of the insulator's calculated gap), mostly too low. That missed our marks, but beat predicting no change between like cases. Against 36 measured valence offsets at insulators, HSE06 was 0.73 eV off on average (36% of their size), mostly too low. That missed our marks, but beat predicting no change between like cases. HSE06's isotropic hyperfine couplings were a median of 22% from 9 measured ones. That missed our marks, but beat predicting no change between like cases. A 4×4 k-mesh moved r²SCAN's formation energies of seven defects by up to 0.03 eV (about 1%) in a stack on Si that is 12 Å wide, and a Si vacancy's by 0.18 eV (about 5%) in one of 11 Å. The search for forms had one round unless the method says two, and it can miss a lower one, above all in a glass. After one round, a harder search put some charge over 0.1 eV lower in r²SCAN in 18 of 70 random defects, by 0.55 eV on average (19% of those formation energies) and up to 1.3. After two, a third round did so in 8 of 50 others, by 0.47 eV on average (23% of those formation energies) and up to 1.0. A state with fewer than two unpaired electrons had our DFT code's light search for lower electronic states, and its standard one lowered none of 180 such states. In 139 defects, VASP's r²SCAN levels on the same structures differed by 0.02 eV on average (0.8% of the first layer's HSE06 gap). In 73 cases drawn at random, a wider search from another seed found a passivated form over 0.1 eV lower in r²SCAN for 21, by up to 3.44 eV (74% of its binding energy). In 69 cases, VASP's r²SCAN binding energy on the same structures differed by 0.03 eV on average (0.5%).", "notes": ["The stack was built round an H atom at this site, so a larger passivant may have less room than one that was there as the insulator grew.", "In each charge the search preferred forms in which the passivant stays as a cap on that atom. One with other bonds can be lower.", "The lone interstitial: In HSE06's charge +1 it brings the new bonds Si70–F263 and Si72–F263. In HSE06's charge −1 it brings the new bond Si83–F263.", "Bare: At a level outside the gap of Si, one of the two charges would in time give its carrier to those bands. It stays at the defect here, since this thin cell's gap is wider or its own atoms hold it.", "With the passivant: No other charge was run, as no form had an orbital at the defect that could take one in that range. This cell can't show a shallow level."], "conventions": "Edges, levels and orbitals count from each functional's own valence edge of Si, where that layer comes nearest to the bare defect, though a lone interstitial inside that layer counts from the edge at its own place. A built-in field makes that edge vary with depth, which moves any energy that changes the charge. A binding energy is what it takes to remove the passivant, and a reaction energy is negative where passivation gives energy off. An energy at an edge or at mid-gap has the Fermi level there in Si, and each defect in its lowest held charge. Atoms keep their numbers in the clean stack, added ones follow those, and z runs across the layers. Each near atom is at its periodic image nearest the defect, so a bond may cross the cell's edge. An IAO charge is an atom's charge in our DFT code's intrinsic atomic orbitals.", "band_edges_eV": {"HSE06": {"Si": {"valence": 0.0, "conduction": 1.13}, "amorphous SiO₂": {"valence": -3.81, "conduction": 3.66}}, "HISS": {"Si": {"valence": 0.0, "conduction": 1.41}, "amorphous SiO₂": {"valence": -4.31, "conduction": 4.23}}, "TASK": {"Si": {"valence": 0.0, "conduction": 1.0}, "amorphous SiO₂": {"valence": -3.62, "conduction": 4.88}}, "r²SCAN": {"Si": {"valence": 0.0, "conduction": 0.76}, "amorphous SiO₂": {"valence": -3.22, "conduction": 3.14}}, "G₀W₀ from HSE06, in the bulk crystal, on HSE06's scale, with no like correction to the defect's levels": {"known_error": "G₀W₀'s edges aren't shown to be better than the hybrids'. It has no vertex terms or vibrations, its gap of Si is 1.41 eV, or 26% over the 1.12 measured at room temperature, and a start from r²SCAN made seven crystals' gaps 6 to 15% narrower.", "Si": {"valence": -0.55, "conduction": 0.86}}}, "binding_energy_eV": {"against a free F atom": {"with both in charge 0": {"HSE06": 5.6, "HISS": 5.7, "r²SCAN": 5.73}, "at the valence edge": {"HSE06": 5.6, "HISS": 5.67, "r²SCAN": 5.73}, "at mid-gap": {"HSE06": 5.6, "HISS": 5.7, "r²SCAN": 5.73}, "at the conduction edge": {"HSE06": 5.29, "HISS": 5.46, "r²SCAN": 5.53}}, "against interstitial F, as found at one place 8.7 Å into the Si": {"at the valence edge, where HSE06 gives that the charge +1": {"HSE06": 2.48, "r²SCAN": 2.64}, "at mid-gap, where HSE06 gives that the charge +1": {"HSE06": 3.04, "r²SCAN": 3.02}, "at the conduction edge, where HSE06 gives that the charge −1": {"HSE06": 2.7, "r²SCAN": 2.84}}}, "reaction_energy_at_mid-gap_eV": {"exchanging atoms with F₂ molecules": {"HSE06": -4.82, "HISS": -5.05, "r²SCAN": -4.87}, "from HF, giving off 1/2 H₂": {"HSE06": -1.92, "HISS": -2.01, "r²SCAN": -2.05}}, "effect on the gap of Si": {"bare, it has a deep level in the gap; with the passivant, it is neutral across the gap": ["HSE06", "HISS", "r²SCAN"]}, "lowest_held_charges_as_the_Fermi_level_rises_through_that_gap": {"bare": {"HSE06": ["0", "−1"], "HISS": ["+1", "0", "−1"], "TASK": ["0", "−1"], "r²SCAN": ["0", "−1"]}, "passivated": {"HSE06": ["0"], "HISS": ["0"], "r²SCAN": ["0"]}}, "charge_transition_levels_eV": {"bare": {"+1/0": {"HSE06": -0.08, "HISS": 0.03, "TASK": -0.47, "r²SCAN": -0.33}, "0/−1": {"HSE06": 0.82, "HISS": 1.16, "TASK": 0.53, "r²SCAN": 0.56}}, "passivated": "No deep level was found."}, "agreement_of_the_functionals": {"spread_of_the_binding_energy_at_mid-gap": "0.13 eV, or 2% of HSE06's binding energy", "all_give_the_reaction_with_the_elements_one_sign": true, "all_give_one_effect_on_the_gap": true}, "bare_at_mid-gap_in_HSE06": [{"charge": "0", "net_spin_moment_mu_B": 1, "atoms": [{"atom": "Si124", "bonds_angstrom": {"Si118": 2.326, "Si113": 2.342, "Si127": 2.378}, "bond_angles_degrees": [102.5, 109.3, 110.7], "iao_charge": -0.03, "iao_charge_in_the_clean_stack": 0.07}], "largest_move_of_a_host_atom_angstrom": {"within 5 Å": 0.06, "beyond": 0.01}, "hirshfeld_spins": {"Si124": 0.58}, "hyperfine_couplings_MHz": [{"atom": "Si124", "isotope": "Si-29", "isotropic": -311.6, "principal_values": [-449.4, -243.3, -242.0]}, {"atom": "Si108", "isotope": "Si-29", "isotropic": -39.0, "principal_values": [-47.6, -35.1, -34.2]}, {"atom": "Si103", "isotope": "Si-29", "isotropic": -30.9, "principal_values": [-37.3, -28.4, -27.0]}, {"atom": "Si127", "isotope": "Si-29", "isotropic": -10.2, "principal_values": [-18.8, -6.7, -5.0]}], "localised_orbitals": [{"eV": -0.37, "spin": "up", "filling": 1.0, "share_on_the_near_atoms": 0.47, "largest_shares": {"Si124": 0.22, "Si103": 0.04, "Si113": 0.04, "Si118": 0.04}}, {"eV": 1.16, "spin": "down", "filling": 0.0, "share_on_the_near_atoms": 0.72, "largest_shares": {"Si124": 0.4}}], "included_correction_for_periodic_images_eV": 0.0}], "passivated_in_HSE06": [{"charge": "0", "net_spin_moment_mu_B": 0, "atoms": [{"atom": "F263", "bonds_angstrom": {"Si124": 1.605}, "iao_charge": -0.53}, {"atom": "Si124", "bonds_angstrom": {"F263": 1.605, "Si118": 2.343, "Si113": 2.347, "Si127": 2.399}, "bond_angles_degrees": [101.7, 109.3, 109.8, 110.3, 110.7, 114.7], "iao_charge": 0.63, "iao_charge_in_the_clean_stack": 0.07}], "new_bonds_angstrom": {"Si124–F263": 1.6}, "largest_move_of_a_host_atom_angstrom": {"within 5 Å": 0.06, "beyond": 0.02}, "included_correction_for_periodic_images_eV": 0.0, "near_atoms_angstrom": {"F263": [-0.13, 0.29, 0.74], "Si124": [0.13, -0.29, -0.74], "Si113": [-1.88, -0.32, -1.95], "Si118": [1.8, 0.83, -1.94], "Si127": [1.02, -2.51, -0.63], "O228": [2.6, -0.44, 1.98], "O218": [1.32, 1.76, 2.61], "N138": [1.58, -2.9, 1.04], "O212": [-3.28, -1.57, 0.69], "Si174": [2.78, 1.16, 2.21], "Si123": [-3.75, -0.63, -0.57], "O240": [3.42, 1.67, 0.8], "Si129": [3.75, 0.87, -0.63], "Si157": [2.87, -2.04, 1.78], "O234": [-1.38, 3.64, 0.92], "Si103": [-1.34, -2.17, -3.27], "Si108": [2.34, -0.88, -3.45], "Si116": [-0.65, -3.84, -1.76], "Si117": [2.93, -2.59, -2.01]}}], "run_times": ["r²SCAN relaxation in our DFT code, 33 runs (261 to 263 atoms): 54 to 724 s each on 16 vCPUs (AMD EPYC, AMD EPYC 9755, Intel Xeon, Intel Xeon 6975P-C, Intel Xeon Platinum 8259CL).", "search of the defect's forms with the learned potential PET-MAD, 5 runs (261 to 263 atoms): 178 to 391 s each on 16 vCPUs (AMD EPYC, Intel Xeon).", "r²SCAN single point with a search for lower states in our DFT code, 7 runs (261 to 263 atoms): 115 to 576 s each on 16 vCPUs (AMD EPYC, AMD EPYC 9755).", "r²SCAN rough single points on the proposed forms in our DFT code, 9 runs (261 to 263 atoms): 57 to 516 s each on 16 vCPUs (AMD EPYC, AMD EPYC 9755, Intel Xeon, Intel Xeon 6975P-C).", "HSE06 relaxation in our DFT code, 4 runs (261 to 262 atoms): 18 to 24 s each on one H200.", "HSE06 single point with a search for lower states in our DFT code, 4 runs (261 to 262 atoms): 33 to 38 s each on one H200.", "HISS single point with a search for lower states in our DFT code, 4 runs (261 to 262 atoms): 50 to 76 s each on one H200.", "TASK single point with a search for lower states in our DFT code, 4 runs (261 to 262 atoms): 108 to 199 s each on 16 vCPUs (AMD EPYC).", "relaxations with a learned potential, and not DFT, 6 runs (262 to 263 atoms): 3 to 12 s each on one shared H100.", "HSE06 relaxation in our DFT code, 5 runs (262 to 263 atoms): 556 to 2,428 s each on 16 vCPUs (AMD EPYC 9755, Intel Xeon).", "HSE06 single point with a search for lower states in our DFT code, 4 runs (262 to 263 atoms): 686 to 1,994 s each on 32 vCPUs (AMD EPYC, AMD EPYC 9755, Intel Xeon).", "HISS single point with a search for lower states in our DFT code (262 atoms): 624 s on 32 vCPUs (AMD EPYC)."]}